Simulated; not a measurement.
{"formula": "CuZn2GaTe4", "space_group": "I-42m", "property": "Raman spectrum", "method": {"name": "harmonic modes at Γ, from force constants by displacements in r²SCAN+rVV10, and Born charges and Raman tensors by perturbation theory in r²SCAN, with Placzek's formula for a powder's areas at 532 nm and 300 K, off resonance", "program": "The DFT code, with our own scripts for the modes, their symmetries and their areas", "known_error": "In our tests on 40 insulators, half of 110 measured Raman lines were met within 1.4%, and nine in ten within 7%; the line of largest area was the one that is measured strongest in 8 of 10 crystals (whose spectra we took from memory), and no efficiency was set against a measured one."}, "notes": ["Strongest means of largest area. Widths aren't calculated, and a narrow line may stand taller.", "Only a few kinds of bond are examined in naming a mode's motion, so it may also stretch others.", "The values leave out spin–orbit coupling.", "The remaining notes are on the crystal's structure and ground state.", "r²SCAN+rVV10 puts Cu's and Ag's filled d levels too high, so such a compound's gap is typically 0.6 to 1.1 eV too narrow, and can close.", "With spin–orbit coupling a gap in r²SCAN+rVV10 is usually too narrow, so it needn't be nearer the real one than the gap without."], "caution": "Some of these results are doubtful; see the notes after them.", "structure": {"cell": {"a": 6.041, "c": 12.051}, "sites": [["Cu", "2a", 0, 0, 0], ["Zn", "4d", 0, 0.5, 0.25], ["Ga", "2b", 0, 0, 0.5], ["Te", "8i", 0.245, 0.245, 0.1228]], "relaxed_in": "r²SCAN+rVV10", "starting_structure": "a calculated one from the Materials Project"}, "values": {"lines_allowed_by_symmetry": 14, "strongest_line_cm-1": 136, "strongest_line_percent_of_area": 61, "strongest_line_efficiency_1e-9_per_cm_per_sr": 7200, "total_efficiency_1e-9_per_cm_per_sr": 12000, "lines": [{"frequency_cm-1": 56, "symmetry": "E", "area_percent_of_strongest": "<1", "kinetic_energy_and_motion": "Te 55%, Zn 23%, Cu 15%"}, {"frequency_cm-1": 71, "symmetry": "B1", "area_percent_of_strongest": 2, "kinetic_energy_and_motion": "Zn 54%, Te 46%"}, {"frequency_cm-1": 76, "symmetry": "E", "area_percent_of_strongest": 16, "kinetic_energy_and_motion": "Te 57%, Zn 23%"}, {"frequency_cm-1": 77, "symmetry": "B2", "area_percent_of_strongest": 7, "kinetic_energy_and_motion": "Te 49%, Cu 30%, Ga 21%"}, {"frequency_cm-1": 136, "symmetry": "A1", "area_percent_of_strongest": 100, "kinetic_energy_and_motion": "Te 100%"}, {"frequency_cm-1": 149, "symmetry": "A1", "area_percent_of_strongest": 6, "kinetic_energy_and_motion": "Te 100%"}, {"frequency_cm-1": 154, "symmetry": "E", "area_percent_of_strongest": "<1", "kinetic_energy_and_motion": "Cu 57%, Zn 29%; stretches Cu–Te"}, {"frequency_cm-1": 165, "symmetry": "B2", "area_percent_of_strongest": 20, "kinetic_energy_and_motion": "Cu 59%, Te 27%; stretches Cu–Te"}, {"frequency_cm-1": 180, "symmetry": "E", "area_percent_of_strongest": 7, "kinetic_energy_and_motion": "Zn 49%, Te 41%; stretches Zn–Te"}, {"frequency_cm-1": 182, "symmetry": "E", "area_percent_of_strongest": "<1", "kinetic_energy_and_motion": "Zn 57%, Te 41%; stretches Zn–Te"}, {"frequency_cm-1": 184, "symmetry": "B2", "area_percent_of_strongest": "<1", "kinetic_energy_and_motion": "Zn 69%, Te 27%; stretches Zn–Te"}, {"frequency_cm-1": 190, "symmetry": "B1", "area_percent_of_strongest": "<1", "kinetic_energy_and_motion": "Te 54%, Zn 46%; stretches Zn–Te"}, {"frequency_cm-1": 204, "symmetry": "E", "area_percent_of_strongest": 1, "kinetic_energy_and_motion": "Ga 68%, Te 30%"}, {"frequency_cm-1": 205, "symmetry": "B2", "area_percent_of_strongest": 3, "kinetic_energy_and_motion": "Ga 65%, Te 31%"}], "optical_modes_by_where_symmetry_allows_them": {"Raman": "2A1 + 2B1", "Raman and infrared": "4B2 + 6E", "neither Raman nor infrared": "A2"}, "mean_electronic_permittivity": 9.37}, "ground_state": {"method": "r²SCAN+rVV10", "program": "dft", "energy_above_hull_meV_per_atom": 5, "magnetic_order": "none"}, "notes_on_the_results": {"notes": ["In the vibration at 136 cm⁻¹, with the largest move of an atom taken as 0.1 Å, the first-order changes of length include +0.08 Å for Cu–Te (2.56 Å long) and −0.08 Å for Ga–Te (2.63 Å long).", "With a least direct gap of only 1.18 eV in r²SCAN+rVV10, the Raman strengths are rough, and in our test a gap of 1.2 eV gave ZnO the wrong strongest line. They grow fast as a gap narrows, so any error in the gap shows in them, and a laser of 2.33 eV that is near the real gap, or above it, gives other strengths, by resonance.", "Polar modes are given at their transverse frequencies, with only the Raman area that is scattered within about 15 cm⁻¹ of those. Their longitudinal and oblique waves scatter at other frequencies, up to 216 cm⁻¹, and are left out of the lines, the total and the shares.", "A separate calculation of its harmonic spectrum, by frozen waves, found no imaginary mode at its own wavevectors."]}, "run_times": {"this_property": ["r²SCAN+rVV10 finite-difference Γ-point phonons with their ground state (8 atoms, 5×5×5 k-mesh): 2.6 min on 4 vCPUs (Intel Xeon 6975P-C).", "r²SCAN DFPT permittivity and Born charges with their ground state (8 atoms, 5×5×5 k-mesh, 8×8×8 k-mesh for the density and further k-points of its own for the field's response): 6.5 min on 4 vCPUs (AMD EPYC 7R43).", "r²SCAN DFPT Raman tensors and χ⁽²⁾ with their ground state (8 atoms, 4×4×4 k-mesh, 8×8×8 k-mesh for the density and further k-points of its own for the field's response): 12 min on 16 vCPUs (AMD EPYC).", "Together these used 3.9 vCPU-hours."]}}